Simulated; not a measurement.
{"formula": "Pt6CuGa", "space_group": "Fm-3m", "property": "electron–phonon coupling and superconductivity", "method": {"name": "Harmonic phonons and their coupling to the electrons by linear response in r²SCAN, without spin–orbit coupling, and then the isotropic Eliashberg equations, with an assumed μ* of 0.13, the conventional value (arXiv:cond-mat/9604124), which we take at the phonons' root mean square energy", "program": "dft", "known_error": "In our tests on 39 superconductors it gave 0.3 to 5.5 times the measured transition temperature, and typically 1.3 times, on 20 its λ was typically 1.5 times the value inferred from experiment, and a few metals that hardly superconduct, or don't, got transitions of up to 12 K."}, "notes": ["The mesh of phonons stands for a supercell 13 Å wide. The electrons' smearing of 0.4 eV, with which the phonons were calculated, can hide a weak charge-density wave. For the sums over the Fermi surface, the phonons and their coupling were interpolated onto a much denser mesh.", "Our own script gets the gap at 0 K, which is Δ and not 2Δ, from the isotropic transition by Mitrović's fit, the coherence length from that gap, and the penetration depth from λ and the plasma energy, as means over directions for a crystal without defects."], "caution": "Some of these results are doubtful; see the notes after them.", "structure": {"cell": {"a": 7.777}, "sites": [["Pt", "24d", 0, 0.25, 0.25], ["Cu", "4a", 0, 0, 0], ["Ga", "4b", 0.5, 0.5, 0.5]], "relaxed_in": "r²SCAN", "starting_structure": "a calculated one, made by putting other elements into a structure from the Materials Project or the Crystallography Open Database and relaxing it with the learned potential PET-OMat"}, "values": {"electron_phonon_coupling_lambda": 0.69, "lambda_by_the_element_that_moves": {"Pt": 0.59, "Cu": 0.04, "Ga": 0.06}, "three_lowest_branches_share_of_lambda_percent": 27, "most_strongly_coupled_share_of_the_zone_that_gives_half_of_lambda_percent": 47, "superconducting_temperature_K": 2.8, "superconducting_temperature_at_other_mu_star_K": {"0.10": 3.8, "0.16": 1.9}, "superconducting_temperature_anisotropic_K": 3.5, "superconducting_temperature_by_mcmillans_formula_K": 3.0, "superconducting_temperature_by_allen_and_dynes_formula_K": 3.1, "superconducting_gap_meV": 0.43, "gap_spread_percent": 58, "london_penetration_depth_nm": 53, "coherence_length_nm": 97, "sommerfeld_coefficient_with_phonon_enhancement_mJ_per_K2_per_mol_of_formula_units": 36, "states_of_both_spins_at_fermi_level_per_eV_per_atom": 1.13, "plasma_energy_eV": 4.8, "root_mean_square_fermi_speed_1e6_m_per_s": 0.34, "coupling_weighted_logarithmic_mean_phonon_energy_meV": 10, "coupling_weighted_root_mean_square_phonon_energy_meV": 12, "lambda_times_mean_square_phonon_energy_meV2": 100, "phonon_energy_below_which_half_of_lambda_lies_meV": 11, "highest_phonon_energy_meV": 27}, "ground_state": {"method": "r²SCAN", "program": "dft", "energy_above_hull_meV_per_atom": 35, "magnetic_order": "none"}, "notes_on_the_results": {"notes": ["The density of states is averaged over much less than 0.1 eV, and a mean over that range differs from it.", "The anisotropic transition temperature is from equations that let the gap vary over the Fermi surface, and follow the density of states away from the Fermi level. At a quarter of that temperature, the middle 90% of the states at the Fermi level have gaps of 0.35 to 0.64 meV, a spread of 58% of their mean.", "With an eighth of the points on the mesh for the Fermi surface, λ comes out 1% lower, and the transition 0.1 K lower. The full mesh's density of states is within 3% of the converged one. The phonons' own mesh wasn't refined. At q = (0.5, 0.5, 0.5) in the reciprocal axes of the cell that is given, where a distortion would double the primitive cell, the phonons are merely interpolated, so an instability there could be missed.", "The Fermi level lies on a narrow peak, where the density of states is 30% above its mean over about 0.2 eV either way. The smeared phonons don't feel that peak, and scattering would wash it out, so λ may be too high. Spin fluctuations are left out, and if they are strong here they would lower the transition, or remove it. Spin–orbit coupling is left out, which may matter with Pt."]}, "run_times": {"this_property": ["r²SCAN single point, 2 runs (8 atoms): 7 s (5×5×5 k-mesh) and 11 s (9×9×9 k-mesh) on 4 vCPUs (Intel Xeon).", "r²SCAN relaxation (8 atoms, 7×7×7 k-mesh, 3 steps): 8 s on 4 vCPUs (Intel Xeon).", "r²SCAN DFPT electron–phonon coupling with its ground state, Boltzmann resistivity and Eliashberg equations (8 atoms, 128 k-points, 16-point q-mesh, 3,456-point fine k- and q-mesh): 28 min on 16 vCPUs (Intel Xeon).", "Together these used 7.4 vCPU-hours."]}}